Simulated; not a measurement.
{"what": "The passage of one Mn atom through monolayer 1H-WS₂ with a vacancy of one W and all its six S neighbours.", "series": ["Metals through monolayer 1H-WS₂ with a vacancy of one W and all its six S neighbours (the metal changes)", "Mn through openings in monolayer 1H-WS₂ (the opening changes)"], "method": "Plane-wave PAW DFT in our DFT code, with a smooth cutoff about 480 eV, Gaussian smearing of 0.01 eV, a dipole correction and a search for lower electronic states at each minimum and top. Structures, and every value that names no other method, are from r²SCAN+rVV10 on Γ alone, at its own lattice constant. The values of HSE06+rVV10, rev-vdW-DF2, RPBE are single points at those structures, and not their own minima or saddles. HSE06's rVV10 has our DFT code's own fitted damping. RPBE has no dispersion. Each value under energies includes the change that r²SCAN+rVV10 gave on a Γ-centred 3×3 k-mesh. The periodic cell is neutral, with one guest, and the sheet free-standing, with no substrate, metal film or field. Energies are static, with no zero-point or thermal terms, and with collinear spin and no spin–orbit coupling.", "search": "The learned potential PET-MAD-S 1.6 proposed the structures: it dropped the atom on up to ten spots of each face (or of one, where they're alike) and put it at 16 random places in the sheet, all within 3.8 Å of the defect's middle, and relaxed 1 way through, of which 1 had its minima relaxed in DFT. The minima and tops given here were then relaxed in r²SCAN+rVV10, with every atom free and the cell fixed, the tops by a climbing elastic band. The atom was also dropped into the widest channel, and straight over the potential's best landing, in r²SCAN+rVV10 itself. The path is the lowest over all those hops, which may be joined through copies by symmetry. Hops that looked far lower than the highest weren't climbed. No path was tried on which the atom stays behind in place of one of the sheet's, so a lower route may exist.", "lab_check": "The barriers are unchecked, as we found no measured one for a metal's passage through a known opening. Against related measurements, mostly on supported sheets or bulk crystals, r²SCAN+rVV10 missed two of our marks. Taking a top under the free atom's energy plus 0.3 eV as passable, it gave 4 of 5 reported outcomes (3 of them inferred with DFT's help), but not the only one that was blocked, Au at bilayer silica. For K on graphene it gave a binding 46% (0.46 eV) stronger, and a height just over 7% lower, than those on graphite, against marks of 25% and 7%. It met our marks on 6 bond lengths in graphene's holes (1.2% off on average; 4 are EXAFS fits of N-doped carbon powders) and on adatoms' sites and magnetism (5 of 6 right, but not Co's site).", "known_errors": "The search can miss a lower path or minimum. A second one, with other random starts and twice the effort, moved 5 of 58 random cases' barriers by over 0.1 eV: one down by 0.4 eV (53%), and four up by 8 to 14%. Another learned potential led DFT to a barrier over 0.1 eV lower in 2 of 27 (by 4 to 5%), and to such a deeper minimum in 1 of 28 (by 7% of its binding). Cells about twice as large moved 10 barriers by 0.05 eV on average (1.5% of their mean, but 45% of the smallest), and their binding energies by up to 7%, though the cases that depend most on the k-mesh weren't among them. In 4 cases VASP, on the same structures, differed by up to 0.02 eV in the barrier (at most 8%) and up to 0.13 eV in the binding energy (29% of that one).", "definitions": "A minimum counts if the guest has pulled none of the sheet's atoms from its place and lies within 4.6 Å of the defect's axis, or else only where no other was found. A landing is the lowest such one that an atom dropped from that side relaxed into, which can lie within the sheet, or at which the proposed paths stopped at over 2.1 Å from the middle on that side, if the way from there has the same top. A barrier is the path's top over that landing, so it leaves out the energy to get away again afterwards. The binding energy is the free atom's and the empty sheet's, less that of the deepest minimum that counts, which needn't lie on the path. A height is over the sheet's middle plane, as that lies about the atom. The solid metal is Mn started in its antiferromagnetic γ form, which in r²SCAN+rVV10 slides to bcc.", "empty_sheet": {"cell": "W26S48", "unstrained_lattice_constant_A": 3.17, "faces_are_alike": true, "widest_straight_channel_radius_to_the_nuclei_A": 3.11, "cell_moment_muB": {"r²SCAN+rVV10": 4.0, "HSE06+rVV10": 4.0, "rev-vdW-DF2": 2.0, "RPBE": 4.0}, "highest_filled_and_lowest_empty_level_from_the_upper_vacuum_eV": {"r²SCAN+rVV10": [-5.6, -5.21], "HSE06+rVV10": [-5.9, -5.0]}, "about": "This is the lowest form that was found from starts near the plain cut. One whose atoms have hopped to other sites could be lower.", "largest_move_as_the_opening_relaxed_A": 0.34}, "free_atom_moment_muB": {"r²SCAN+rVV10": 5.0, "HSE06+rVV10": 5.0, "rev-vdW-DF2": 5.0, "RPBE": 5.0}, "outcome": "From above the atom relaxes as far as it does from below, so no barrier was found on the way in. What holds it back is the depth of its minimum. In r²SCAN+rVV10 the opening holds the atom 5.2 eV more tightly than the perfect sheet does, so getting away costs more than passing.", "energies": {"barrier_from_above_eV": {"r²SCAN+rVV10": 0.0}, "binding_energy_eV": {"r²SCAN+rVV10": 5.85, "HSE06+rVV10": 5.63, "rev-vdW-DF2": 5.66, "RPBE": 5.27}, "deepest_minimum_over_the_solid_metal_eV": {"r²SCAN+rVV10": -2.4}, "deepest_minimum_over_an_adatom_on_the_perfect_sheet_eV": {"r²SCAN+rVV10": -5.23, "HSE06+rVV10": -5.3, "rev-vdW-DF2": -5.22, "RPBE": -5.32}}, "agreement": {"binding_energy": "The 4 functionals span 0.58 eV (10% of r²SCAN+rVV10's value), and agree on the sign."}, "landing_from_above": {"height_A": 0.0, "nearest_neighbours_A": {"W": [3.0, 3.0, 3.01, 3.01, 3.03, 3.03]}, "guest_hirshfeld_moment_muB": 4.36, "guest_bader_charge_e": 0.6, "largest_move_of_a_sheet_atom_A": 0.18, "cell_moment_muB": {"r²SCAN+rVV10": 1.0, "HSE06+rVV10": 1.0, "rev-vdW-DF2": 1.0, "RPBE": 1.0}, "highest_filled_and_lowest_empty_level_from_the_upper_vacuum_eV": {"r²SCAN+rVV10": [-5.61, -5.46], "HSE06+rVV10": [-5.91, -5.48]}}, "structures": {"about": "Cartesian positions in Å, from r²SCAN+rVV10, of the guest and of 24 of the sheet's atoms about its way.", "cell": [[14.265, 8.236, 0.0], [-14.265, 8.236, 0.0], [0.0, 0.0, 17.0]], "empty": ["W 3.11 -0.20 0.00", "S 4.69 -0.93 1.57", "S 4.69 -0.93 -1.57", "S -2.88 1.66 1.50", "S -2.88 1.66 -1.50", "W -1.35 2.82 0.00", "S -1.54 4.54 1.58", "S -1.54 4.54 -1.58", "W 1.37 2.82 0.00", "S 2.90 1.68 1.51", "S 2.90 1.68 -1.51", "S 1.55 4.55 1.58", "S 1.55 4.55 -1.58", "W -1.76 -2.60 0.00", "S -0.01 -3.35 1.51", "S -0.01 -3.35 -1.51", "W 1.73 -2.59 0.00", "S 3.15 -3.60 1.57", "S 3.15 -3.60 -1.57", "S -3.16 -3.61 1.58", "S -3.16 -3.61 -1.58", "S -4.70 -0.94 1.58", "S -4.70 -0.94 -1.58", "W -3.11 -0.24 0.00"], "landing_from_above": ["Mn 0.00 0.00 0.00", "W 3.02 -0.14 0.00", "S 4.65 -0.90 1.56", "S 4.65 -0.90 -1.56", "S -2.97 1.71 1.56", "S -2.97 1.71 -1.56", "W -1.42 2.65 0.00", "S -1.56 4.46 1.55", "S -1.56 4.46 -1.55", "W 1.41 2.66 0.00", "S 2.96 1.70 1.54", "S 2.97 1.70 -1.54", "S 1.55 4.47 1.55", "S 1.55 4.47 -1.55", "W -1.60 -2.55 0.00", "S 0.01 -3.42 1.54", "S 0.01 -3.42 -1.54", "W 1.63 -2.55 0.00", "S 3.10 -3.58 1.56", "S 3.10 -3.58 -1.56", "S -3.10 -3.57 1.55", "S -3.10 -3.57 -1.55", "S -4.64 -0.88 1.55", "S -4.64 -0.88 -1.55", "W -3.00 -0.09 0.00"]}, "run_times": ["relaxation with r²SCAN+rVV10 in our DFT code (3 atoms): 5 s on 8 vCPUs (AMD EPYC).", "starting structures, relaxed by the learned potential PET-MAD-S 1.6 (74 atoms): 61 s on 4 vCPUs (AMD EPYC).", "r²SCAN+rVV10 relaxations in our DFT code, with searches for lower electronic states, 25 runs (74 to 75 atoms): 188 to 2,520 s each on 16 vCPUs (AMD EPYC, Intel Xeon).", "a search for resting places and paths, by the learned potential PET-MAD-S 1.6 (75 atoms): 248 s on 8 vCPUs (Intel Xeon).", "single points in our DFT code, with searches for lower electronic states, by r²SCAN+rVV10, rev-vdW-DF2, RPBE, 3 runs (1 to 75 atoms): 38 to 1,466 s each on 16 vCPUs (AMD EPYC).", "HSE06+rVV10 single point in our DFT code, started from r²SCAN+rVV10's, with searches for lower electronic states (75 atoms): 66 s on one H100.", "HSE06+rVV10 single point in our DFT code, started from r²SCAN+rVV10's, with searches for lower electronic states, 2 runs (1 to 74 atoms): 14 to 77 s each on one H200.", "r²SCAN+rVV10 relaxation of the solid metal in our DFT code (2 atoms): 13 s on 8 vCPUs (AMD EPYC)."]}